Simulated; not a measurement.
{"formula": "Ag2CuRhCl6", "space_group": "P1", "property": "Bader charges", "method": {"name": "r²SCAN+rVV10, with Bader's analysis of the density", "program": "our DFT code", "known_error": "In our tests on over 100 crystals, our DFT code's and VASP's mean charges of an element differed by 0.01 e in the median, and by about 0.3 e at most, in perchlorates, where our DFT code's match a calculation with all the electrons."}, "notes": ["Sites are numbered by element in the order of the structure's list, and are given only where an element's atoms differ by 0.05 e or more.", "A Bader charge is not an oxidation state: in a salt it's usually smaller, and in an alloy it also counts how the atoms share the space.", "Our own script averages the atoms' charges, and gives any maximum of the density on a bond between two like atoms of a non-metal or metalloid to those atoms.", "The remaining notes are on the crystal's structure and ground state.", "r²SCAN binds monovalent Cu in halides too weakly against divalent Cu and the metal, by 0.3 to 0.5 eV for each Cu atom in our tests against measurement. So it makes the real CuCl, CuBr and CuI unstable, and halides with less Cu too stable.", "r²SCAN+rVV10 puts Cu's and Ag's filled d levels too high, so such a compound's gap is typically 1 to 2 eV too narrow, and can close."], "caution": "The crystal's structure or ground state is in some doubt; see the notes after the results.", "structure": {"cell": {"a": 6.067, "b": 6.685, "c": 6.545, "alpha": 119.86, "beta": 102.94, "gamma": 101.33}, "sites": [["Ag", "1a", 0, 0, 0], ["Ag", "1a", 0.271, 0.7807, 0.452], ["Cu", "1a", 0.5025, 0.1895, 0.1914], ["Rh", "1a", 0.2007, 0.4166, 0.7517], ["Cl", "1a", -0.0555, 0.0317, 0.625], ["Cl", "1a", -0.0536, 0.3656, 0.3835], ["Cl", "1a", -0.0219, 0.6105, 0.982], ["Cl", "1a", 0.4294, 0.2152, 0.5263], ["Cl", "1a", 0.458, 0.4801, 0.1248], ["Cl", "1a", 0.4652, 0.8059, 0.8689]], "relaxed_in": "r²SCAN+rVV10", "starting_structure": "a calculated one from the Alexandria database"}, "values": {"mean_charges_e": {"Ag": 0.6, "Cu": 0.71, "Rh": 0.99, "Cl": -0.48}, "charges_of_unlike_sites_e": {"Cl1": -0.46, "Cl2": -0.5, "Cl3": -0.45, "Cl4": -0.49, "Cl5": -0.48, "Cl6": -0.51}, "mean_basin_volumes_Å3": {"Ag": 19.8, "Cu": 13.1, "Rh": 13.4, "Cl": 23.8}}, "ground_state": {"method": "r²SCAN+rVV10", "program": "our DFT code", "energy_above_hull_meV_per_atom": 10, "magnetic_order": "none"}, "notes_on_the_results": {"notes": ["The remaining notes are on the crystal's structure and ground state.", "The crystal's relaxation moved far from the starting structure.", "The crystal's strongest bonds, judged by their lengths, formed layers before its relaxation, and now form a three-dimensional network."]}, "run_times": {"this_property": ["Our DFT code, r²SCAN+rVV10 single point with Bader charges (10 atoms, 6×6×6 k-mesh): 23 s on 16 vCPUs (Intel Xeon)."]}}